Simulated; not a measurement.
{"formula": "Ba2PbAmO6", "space_group": "P-1", "property": "refractive index and optical absorption", "method": {"name": "r²SCAN by independent particles, moved to HSE06's gap, without excitons, local fields, phonons or spin–orbit coupling", "program": "dft", "known_error": "We have no test on magnets, and in our tests on 54 other crystals with direct gaps over 1.2 eV, it missed the refractive index measured below the gap by 3% on average."}, "notes": ["Spin–orbit coupling, which is left out, splits a partly filled f shell, and may change the gap and this spectrum markedly.", "The onsets share the error of HSE06's gap. We have no test on such magnets, and in our tests on four magnetic dioxides of actinides HSE06 missed the measured gap by 0.3 eV on average.", "Coordinates of k are in the reciprocal axes of the conventional cell.", "The remaining notes are on the crystal's structure and ground state.", "The crystal's structure is within 0.1 Å of space group I4/m.", "Nearly all the compounds of Am from which the hull is built are copies of like elements' compounds, so a missing competing phase is likelier than usual.", "A partly filled 5f shell has several states in r²SCAN, and a calculation can end in one that is up to 0.1 eV per atom above the lowest, with another gap and another ranking of the magnetic orders. An order of the 5f electrons can distort a crystal far more here than it really does: in our tests it strained a cubic one by 3.5%. In our tests against measurement, r²SCAN bound trivalent americium too weakly, by about 0.8 eV for each Am atom, and tetravalent by 0.4. So it can make americium divalent where it really isn't.", "r²SCAN puts the filled 5f levels of americium too high and the empty ones too low, so the real gap may be much wider than r²SCAN's, as it was by 1.5 to 2 eV in our tests of three dioxides.", "r²SCAN can choose the wrong magnetic order, or give one to a crystal that really has none."], "caution": "Some of these results are doubtful; see the notes after them.", "structure": {"cell": {"a": 6.08, "b": 6.08, "c": 6.139, "alpha": 60.41, "beta": 60.37, "gamma": 89.99}, "sites": [["Ba", "2i", 0.2503, 0.7511, 0.4999], ["Pb", "1a", 0, 0, 0], ["Am", "1e", 0.5, 0.5, 0], ["O", "2i", 0.1999, 0.6962, 0.0096], ["O", "2i", 0.2486, 0.2381, 0.5108], ["O", "2i", 0.3, 0.2055, 0.9982]], "relaxed_in": "r²SCAN", "starting_structure": "a guess, made by putting other elements into another crystal's structure, with its cell estimated from like compounds, by learned potentials and a fit to DFT's volumes"}, "values": {"refractive_index_at_long_wavelengths": 2.39, "electronic_permittivity": 5.73, "refractive_index_at_589_nm": 3.12, "refractive_index_at_589_nm_by_polarisation": {"at 23° from a": 2.39, "at 23° from b": 2.39, "perpendicular to the ab plane": 4.22}, "birefringence_at_long_wavelengths": 0.509, "birefringence_at_589_nm": 1.826, "abbe_number": null, "onset_of_direct_absorption_at_1_per_μm_eV": 2.23, "onset_above_band_gap_eV": 0.27, "onset_of_direct_absorption_at_10_per_μm_eV": 2.24, "direct_absorption_at_589_nm_per_μm": 0, "efficiency_of_an_ideal_solar_cell_0.5_μm_thick_by_direct_absorption_percent": 15.3}, "ground_state": {"method": "r²SCAN", "program": "dft", "energy_above_hull_meV_per_atom": 0, "magnetic_order": "ferromagnetic"}, "notes_on_the_results": {"notes": ["Every transition is moved up by 1.69 eV, which makes the least direct gap 2.23 eV, as in HSE06. The band gap in HSE06 is 1.96 eV, and without phonons nothing is absorbed between the two.", "The transition across r²SCAN's least direct gap, at a point near k = (−0.02, 0.4, 0.2), is weak: its Kane energy 2|p|²/m is 0.66 eV, as a mean over polarisations. No transition at that point up to 3.0 eV higher has a mean Kane energy of 1 eV. But absorption is strong just above that gap, so the transition across the least direct gap doesn't describe the edge.", "Some polarisation reaches 1 per μm at 2.23 eV, and at 2.51 eV all of them do, a spread of 0.28 eV. The first polarisation lies perpendicular to the ab plane and the last at 31° from b, 90° apart.", "Up to 9 eV, the mean ε₂, smoothed by 0.1 eV, has peaks of 8.1 at 2.4 eV, 4.4 at 3.0 eV, 3.8 at 5.7 eV and 4.2 at 7.6 eV.", "The mean index doesn't rise from 656 nm to 486, where it is 2.78 and 2.24, so it has no Abbe number.", "Sunlight (AM1.5G) offers 15.5 mA/cm² above the band gap of 1.96 eV, of which a film 500 nm thick on a mirror, with no reflection at its front, absorbs 10.1 by direct transitions. With only the radiative loss of a perfect absorber with that gap, a film's efficiency would be 15.3%. That is as uncertain as the absorption near the edge.", "The shift exceeds the gap that it corrects, so the strength of the absorption near the edge is uncertain. Where that absorption is strong, the index is uncertain too, even at long wavelengths. In a magnet one shift for all transitions is crude, and those within an ion's own shell, which colour many such crystals, are missing. With Pb and Am, spin–orbit coupling could lower the edge by anything from almost nothing to about 1.2 eV, and no value from this spectrum is corrected for that. If p, d or f levels of Pb and Am form a band edge, spin–orbit coupling mixes them, which can brighten a weak or forbidden transition, though not one that parity forbids, and can shrink the spread between polarisations. r²SCAN misplaces the f levels of Am, so the transitions from or to them are unreliable.", "The remaining notes are on the crystal's structure and ground state.", "The crystal's relaxation began in space group R-3 with 10 atoms in the primitive cell, and didn't keep that symmetry.", "The ground state's moments on americium are the spins alone, without the orbital moments that spin–orbit coupling brings. The real moments on americium, and their order, may be quite different, or they may vanish."]}, "run_times": {"this_property": ["HSE06 single point with band energies, 2 runs (10 atoms, 60 k-points, bands at 9 k-points, spin-polarised): 2.7 to 6.4 min each on 16 vCPUs.", "PBEsol+U single point, 2 runs (10 atoms, 3×3×3 k-mesh, spin-polarised): 15 to 17 s each on 4 vCPUs (Intel Xeon).", "PBEsol+U search for the lowest filling of the orbitals (10 atoms, 3×3×3 k-mesh, spin-polarised, light settings): 43 s on 4 vCPUs (Intel Xeon).", "r²SCAN single point with independent-particle optics, 2 runs (10 atoms, 6×6×6 k-mesh, spin-polarised): 26 s (1 k-point for the optics, 36 empty bands) and 6.5 min (56 empty bands, k·p interpolation between the k-points) on 16 vCPUs (AMD EPYC).", "Together these used 4.4 vCPU-hours."]}}